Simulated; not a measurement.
{"formula": "BaPt4Ge12", "space_group": "Im-3", "property": "plasma frequency and Fermi velocity", "method": {"name": "r²SCAN", "program": "The DFT code and BoltzTraP2 26.3.1", "known_error": "In our tests on 28 metals, its plasma frequencies missed the measured ones by 13% in the median and were mostly too high, most of all in the magnets Fe and FeSn, at 1.7 and 2.6 times the measured."}, "notes": ["BoltzTraP2 interpolated the bands from 647 irreducible k-points. The sums over the Fermi surface are at 300 K, without spin–orbit coupling. The plasma frequency is Drude's, unscreened. All electrons are taken to have one mean free path λ, which isn't calculated. Correlations that make electrons heavier are left out."], "values": {"plasma_frequency_eV": 3.37, "rms_fermi_velocity_1e5_m_per_s": 4.02, "resistivity_times_mean_free_path_1e-16_ohm_m2": 19.6}, "structure": {"cell": {"a": 8.717}, "sites": [["Ba", "2a", 0, 0, 0], ["Pt", "8c", 0.25, 0.25, 0.25], ["Ge", "24g", 0, 0.1518, 0.3566]], "relaxed_in": "r²SCAN", "starting_structure": "a calculated one from the Materials Project"}, "ground_state": {"method": "r²SCAN", "program": "dft", "energy_above_hull_meV_per_atom": 11, "magnetic_order": "none"}, "run_times": {"this_property": ["r²SCAN single point with band energies, 9 runs (17 atoms, 6×6×6 k-mesh): from 8 s (bands at 18 k-points) to 52 s (bands at 647 k-points) on 16 vCPUs (AMD EPYC), summing to 3.9 min.", "BoltzTraP2, band interpolation and Boltzmann transport, 5 runs (17 atoms, 7 bands): from 3 s (18 irreducible k-points) to 8 s (647 irreducible k-points) on 4 vCPUs (AMD EPYC), summing to 23 s.", "Together these used 64 vCPU-minutes."]}}